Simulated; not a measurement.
{"material": "I4/mmm Pt₂Si(101) on Im-3m V(110)", "family": "joints between two conductors", "design": {"substrate": "V", "film": "Pt2Si", "fit": 1}, "method": "One abrupt interface between two stoichiometric slabs in vacuum, at 0 K, with the film strained to the substrate. Each crystal was relaxed beforehand in r²SCAN+rVV10 in VASP. The learned potential PET-MAD ranked its faces and endings, and with D3 chose the arrangement, and but for a ferromagnet set the film's thinning and inner displacements and each slab's far face, which DFT holds as they are. r²SCAN+rVV10 in our DFT code (PAW, 480 eV, dipole correction) relaxed up to 6 Å on each side of the interface, and the same atoms of each slab alone, for up to three pairs of endings. The values are those of the pair with the highest work of separation less what its two cuts cost in the potential.", "check_against_measurements": {"summary": "The works were compared with published values for 30 pairs. The 6 pairs of solid elements, whose values rest on estimated surface energies, were 0.27 J/m² off (root mean square), but the 24 of a metal on a carbide, nitride or boride, mostly measured as liquid drops and then raised by 28% (the median by which the solid metals' calculated surface energies exceed their liquids' measured surface tensions), were 1.3 J/m² too high on average, and their differences hardly beat predicting none (1.15 against 1.26 J/m²). The work functions of 41 faces, nearly all of elements, were 0.31 eV off, and 0.11 eV too low on average. Works between other compounds, and the distance, are unchecked. About a fifth of the library was added after this comparison: most of its magnets, ordered alloys and semimetals, every crystal of over 24 atoms, and those with Pr, Nd or a noble gas.", "properties": {"work of separation": {"bar": "missed, with an error in a change of 1.18 J/m², against a bar of 0.45 and 1.44 for predicting no change", "least_change_taken_as_resolved": "1.45 J/m²"}, "contact potential": {"bar": "missed, with an error in a change of 0.41 eV, against a bar of 0.30 and 0.82 for predicting no change", "least_change_taken_as_resolved": "0.45 eV"}}}, "warnings": ["Nothing tests whether the two crystals would react, or whether this interface could be grown. Other faces, endings or oxygen contents can give very different values."], "substrate": {"formula": "V", "space_group": "Im-3m", "lattice_lengths_A": [2.979, 2.979, 2.979], "face": "(110)", "cells_in_the_ending": 1, "outer_planes_before_relaxing": "V, V at 2.1 Å", "bare_work_function_eV": 4.99}, "film": {"formula": "Pt2Si", "space_group": "I4/mmm", "lattice_lengths_A": [3.938, 3.938, 5.954], "face": "(101)", "cells_in_the_ending": 1, "outer_planes_before_relaxing": "Pt, Si at 0.8 Å, Pt at 1.6 Å", "bare_work_function_eV": 5.06}, "fit": "4 cells of Pt₂Si(101) on 9 of V(110), with [10-1] along [1-12], in 56.5 Å² and 102 atoms; the film is strained by +2.2% and −1.7% in the plane and +0.1% along its normal", "values": {"work_of_separation_J_per_m2": 4.21, "shortest_distance_across_A": 2.43, "contact_potential_eV": 0.07}, "standard_errors": {}, "definitions": {"work_of_separation_J_per_m2": "The energy to part the interface into two relaxed slabs, with the film still strained.", "shortest_distance_across_A": "The shortest distance between an atom of the substrate and one of the film.", "contact_potential_eV": "The film's work function less the substrate's, on the bare faces that join."}, "search": ["the learned potential PET-MAD, with D3's dispersion, relaxed 32 placings, and has a work of separation of 4.48 J/m² for this one", "Pt₂Si ends, before relaxing and in one cell of its face, in Pt, Si at 0.8 Å, Pt at 1.6 Å"], "other_endings": [], "bonding": "shortest distance across 2.43 Å (Pt–V, the film's atom first); contacts within 1.17 times their covalent radii and 0.7 Å of both atoms' shortest: Pt–V 28.3 per nm² at 2.43–3.32 Å, Si–V 14.2 per nm² at 2.66–2.89 Å", "structure": {"cell_A": [[0.0, 7.297, 0.0], [-7.739, 0.0, 0.0], [0.0, 0.0, 38.4]], "symbols": "V V V V V V V V V V V V V V V V V V V V V V V V V V V V V V V V V V V V V V V V V V V V V V V V V V V V V V Pt Si Pt Pt Si Pt Pt Si Pt Pt Si Pt Pt Si Pt Pt Si Pt Pt Si Pt Pt Si Pt Pt Si Pt Pt Si Pt Pt Si Pt Pt Si Pt Pt Si Pt Pt Si Pt Pt Si Pt Pt Si Pt", "substrate_atoms": 54, "positions_from_the_learned_potential_A": [[-4.3, 1.2, 7.5], [-5.16, 7.29, 9.46], [-4.3, 1.21, 11.59], [-5.18, 0.02, 13.7], [-4.33, 1.25, 15.86], [-5.12, 0.03, 18.09], [-5.16, 3.64, 7.5], [-6.02, 2.42, 9.46], [-5.16, 3.65, 11.59], [-6.03, 2.43, 13.71], [-5.19, 3.64, 15.78], [-5.99, 2.49, 17.97], [-6.02, 6.07, 7.5], [-6.88, 4.86, 9.46], [-6.02, 6.08, 11.59], [-6.88, 4.86, 13.7], [-6.04, 6.11, 15.85], [-6.91, 4.89, 17.88], [-1.72, 1.2, 7.5], [-2.58, 7.29, 9.46], [-1.72, 1.21, 11.59], [-2.57, 0.02, 13.67], [-1.68, 1.25, 15.8], [-2.61, 7.24, 17.61], [-2.58, 3.64, 7.5], [-3.44, 2.42, 9.46], [-2.58, 3.65, 11.59], [-3.45, 2.43, 13.69], [-2.6, 3.62, 15.72], [-3.5, 2.56, 17.89], [-3.44, 6.07, 7.5], [-4.3, 4.86, 9.46], [-3.44, 6.08, 11.59], [-4.32, 4.86, 13.65], [-3.44, 6.11, 15.65], [-4.21, 5.01, 17.63], [-6.88, 1.2, 7.5], [-7.74, 7.29, 9.46], [-6.88, 1.21, 11.59], [-7.72, 0.01, 13.7], [-6.87, 1.21, 15.9], [-0.03, 7.16, 17.98], [-7.74, 3.64, 7.5], [-0.86, 2.42, 9.46], [-0.0, 3.65, 11.59], [-0.85, 2.42, 13.71], [-7.73, 3.62, 15.85], [-0.9, 2.37, 18.0], [-0.86, 6.07, 7.5], [-1.72, 4.86, 9.46], [-0.86, 6.08, 11.59], [-1.7, 4.85, 13.65], [-0.82, 6.09, 15.74], [-1.76, 4.83, 17.66], [-0.96, 7.13, 30.9], [-2.89, 5.88, 30.44], [-2.89, 1.08, 29.47], [-2.89, 5.97, 27.9], [-2.89, 1.06, 27.06], [-0.96, 7.1, 26.26], [-2.89, 0.93, 24.62], [-0.96, 6.96, 23.81], [-2.9, 5.72, 23.0], [-1.03, 6.94, 21.43], [-6.76, 5.92, 20.38], [-2.78, 0.99, 19.85], [-2.89, 3.48, 30.9], [-4.83, 2.23, 30.44], [-4.83, 4.72, 29.47], [-4.83, 2.32, 27.9], [-4.83, 4.71, 27.06], [-2.89, 3.45, 26.26], [-4.83, 4.58, 24.62], [-2.92, 3.33, 23.83], [-4.82, 2.01, 22.94], [-2.94, 3.4, 21.45], [-0.98, 2.26, 20.64], [-4.93, 4.46, 19.88], [-4.83, 7.13, 30.9], [-6.76, 5.88, 30.44], [-6.76, 1.08, 29.47], [-6.76, 5.97, 27.9], [-6.76, 1.06, 27.06], [-4.83, 7.1, 26.26], [-6.76, 0.93, 24.62], [-4.81, 6.97, 23.78], [-6.74, 5.75, 22.94], [-4.72, 6.91, 21.3], [-2.95, 5.86, 19.84], [-6.82, 1.01, 20.03], [-6.76, 3.48, 30.9], [-0.96, 2.23, 30.44], [-0.96, 4.72, 29.47], [-0.96, 2.32, 27.9], [-0.96, 4.71, 27.06], [-6.76, 3.45, 26.26], [-0.96, 4.58, 24.62], [-6.74, 3.32, 23.86], [-0.98, 2.08, 23.04], [-6.75, 3.36, 21.53], [-4.78, 2.12, 20.42], [-0.93, 4.57, 19.95]], "relaxed_positions_A": [[-4.3, 1.2, 7.5], [-5.16, 7.29, 9.46], [-4.3, 1.21, 11.59], [-5.18, 0.04, 13.68], [-4.33, 1.25, 15.84], [-5.12, 0.06, 18.03], [-5.16, 3.64, 7.5], [-6.02, 2.42, 9.46], [-5.16, 3.65, 11.59], [-6.03, 2.43, 13.71], [-5.19, 3.64, 15.73], [-6.0, 2.51, 17.96], [-6.02, 6.07, 7.5], [-6.88, 4.86, 9.46], [-6.02, 6.08, 11.59], [-6.88, 4.85, 13.66], [-6.04, 6.11, 15.79], [-6.88, 4.86, 17.84], [-1.72, 1.2, 7.5], [-2.58, 7.29, 9.46], [-1.72, 1.21, 11.59], [-2.56, 0.01, 13.66], [-1.68, 1.23, 15.77], [-2.6, 7.25, 17.58], [-2.58, 3.64, 7.5], [-3.44, 2.42, 9.46], [-2.58, 3.65, 11.59], [-3.45, 2.44, 13.69], [-2.58, 3.61, 15.69], [-3.53, 2.58, 17.87], [-3.44, 6.07, 7.5], [-4.3, 4.86, 9.46], [-3.44, 6.08, 11.59], [-4.31, 4.87, 13.61], [-3.45, 6.1, 15.61], [-4.19, 5.03, 17.58], [-6.88, 1.2, 7.5], [-7.74, 7.29, 9.46], [-6.88, 1.21, 11.59], [-7.73, -0.02, 13.69], [-6.86, 1.19, 15.88], [-0.03, 7.15, 17.96], [-7.74, 3.64, 7.5], [-0.86, 2.42, 9.46], [-0.0, 3.65, 11.59], [-0.85, 2.4, 13.71], [-7.72, 3.61, 15.81], [-0.89, 2.35, 17.97], [-0.86, 6.07, 7.5], [-1.72, 4.86, 9.46], [-0.86, 6.08, 11.59], [-1.69, 4.84, 13.61], [-0.81, 6.09, 15.72], [-1.76, 4.8, 17.62], [-0.96, 7.15, 30.91], [-2.9, 5.9, 30.44], [-2.9, 1.1, 29.47], [-2.9, 5.99, 27.91], [-2.9, 1.08, 27.06], [-0.96, 7.12, 26.26], [-2.9, 0.95, 24.62], [-0.97, 6.97, 23.81], [-2.9, 5.74, 22.98], [-1.01, 6.96, 21.42], [-6.76, 5.91, 20.37], [-2.79, 0.99, 19.84], [-2.9, 3.5, 30.91], [-4.83, 2.25, 30.44], [-4.83, 4.75, 29.47], [-4.83, 2.35, 27.91], [-4.83, 4.73, 27.06], [-2.89, 3.47, 26.26], [-4.83, 4.6, 24.62], [-2.93, 3.35, 23.82], [-4.82, 2.03, 22.94], [-2.94, 3.4, 21.43], [-0.98, 2.24, 20.65], [-4.92, 4.47, 19.83], [-4.83, 7.15, 30.91], [-6.77, 5.9, 30.44], [-6.77, 1.1, 29.47], [-6.77, 5.99, 27.91], [-6.77, 1.08, 27.06], [-4.83, 7.12, 26.26], [-6.76, 0.95, 24.62], [-4.81, 6.98, 23.78], [-6.75, 5.77, 22.94], [-4.74, 6.91, 21.3], [-2.95, 5.86, 19.82], [-6.82, 1.03, 20.0], [-6.77, 3.5, 30.91], [-0.96, 2.25, 30.44], [-0.96, 4.75, 29.47], [-0.96, 2.35, 27.91], [-0.96, 4.73, 27.06], [-6.76, 3.47, 26.26], [-0.96, 4.6, 24.62], [-6.73, 3.34, 23.85], [-0.98, 2.1, 23.04], [-6.75, 3.37, 21.5], [-4.78, 2.12, 20.43], [-0.94, 4.57, 19.94]], "largest_force_eV_per_A": 0.032}, "run_times": ["structure search with the learned potential PET-MAD and D3 (102 atoms): 160 s on 16 vCPUs (AMD EPYC).", "r²SCAN+rVV10 relaxation of a slab in our DFT code, 3 runs (48 to 102 atoms): 25 to 245 s each on 16 vCPUs (AMD EPYC, Intel Xeon).", "r²SCAN+rVV10 single point of a slab in our DFT code, 3 runs (48 to 102 atoms): 20 to 276 s each on 16 vCPUs (AMD EPYC, Intel Xeon)."]}